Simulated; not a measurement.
{"formula": "VCr4Al", "space_group": "P4/mmm", "property": "relaxed structure and formation energy", "method": {"name": "r²SCAN", "program": "dft", "known_error": "On magnetic metals in our tests, it missed measured formation enthalpies by 0.08 eV per atom and volumes by 2% on average. Its competing phases and elements may have used any of our builds. Put on one zero, their energies agreed within 0.13 meV per atom in nine of ten, but about one magnetic run in fifty ended in another state."}, "notes": ["A learned potential took the relaxation's first steps, and DFT finished it. No distortion of lower symmetry was looked for, except any that an order of spins or orbitals brings, so the crystal may be unstable against one.", "The hull is built from a list of measured and predicted phases of these elements, in the same method. Most of those were relaxed by a learned potential and then loosely by DFT, which in a few left the potential's cell as it was.", "In our tests the cohesive energies of 22 transition metals missed by 0.4 eV per atom on average, and a compound carries its elements' errors in proportion.", "The states at the Fermi level are averaged over about 0.1 eV.", "A label such as Cr1 counts that element's sites, in the structure's order.", "The formation energy is relative to bcc V, antiferromagnetic bcc Cr and fcc Al.", "Our list of phases has no other structure of this formula, so none was compared.", "r²SCAN puts the magnetic metals Cr, Fe and Co too low in energy beside many of their compounds, so one that has been made can seem unstable, most of all where that element is among its competing phases. In our tests, the formation energies of CoSb, Co₂P, Zr₂Co, HfCo₂, FeGe, FeSi and Cr₃Si lay about 0.1 to 0.2 eV per atom above measured ones, but those of Pt's alloys with Cr or Fe (CrPt₃, FePt, FePt₃ and Fe₃Pt) lay about as far below.", "r²SCAN can give a metal moments that are too large, or that the real one lacks, and can choose the wrong order.", "r²SCAN's large moments on Cr made several metals' volumes over 5% too large in our tests."], "structure": {"cell": {"a": 2.98, "c": 8.987}, "sites": [["V", "1a", 0, 0, 0], ["Cr", "2g", 0, 0, 0.3234], ["Cr", "2h", 0.5, 0.5, 0.1686], ["Al", "1d", 0.5, 0.5, 0.5]], "relaxed_in": "r²SCAN", "before_relaxation": {"source": "a calculated one from the Alexandria database", "space_group": "P4/mmm", "cell": {"a": 2.93, "c": 8.784}, "sites": [["V", "1a", 0, 0, 0], ["Cr", "2g", 0, 0, 0.3176], ["Cr", "2h", 0.5, 0.5, 0.1704], ["Al", "1d", 0.5, 0.5, 0.5]]}}, "values": {"formation_energy_eV_per_atom": -0.06, "energy_above_hull_meV_per_atom": 65, "cohesive_energy_eV_per_atom": 3.76, "band_gap_eV": 0.0, "states_at_fermi_level_per_eV_per_atom": 0.51, "unenhanced_sommerfeld_coefficient_mJ_per_K2_per_mol_of_atoms": 1.2, "density_g_per_cm3": 5.95, "volume_Å3_per_atom": 13.3, "magnetic_order": "ferrimagnetic", "kind_of_order_is_decided_in_this_method": true, "net_moment_μB_per_formula_unit": 2.75, "dimensions_of_bonding": 3, "is_polar": false, "nearest_neighbours_Å": {"Cr–Cr": 2.52, "V–Cr": 2.6, "Cr–Al": 2.64}, "neighbours": {"V": "10 Cr (8 at 2.60 and 2 at 2.91 Å) and 4 V at 2.98 Å", "Cr1": "8 Cr (4 at 2.52 and 4 at 2.98 Å), 4 Al at 2.64 Å and 1 V at 2.91 Å", "Cr2": "9 Cr (4 at 2.52, 4 at 2.98 and 1 at 3.03 Å), 4 V at 2.60 Å and 1 Al at 2.98 Å", "Al": "10 Cr (8 at 2.64 and 2 at 2.98 Å) and 4 Al at 2.98 Å"}, "lowest_mixture_of_other_formulas": [{"formula": "Cr4Al", "space_group": "I4/m", "share_of_atoms": 0.556, "formation_energy_eV_per_atom": -0.113, "structure_is_from": "Alexandria"}, {"formula": "V3Al", "space_group": "Fm-3m", "share_of_atoms": 0.222, "formation_energy_eV_per_atom": -0.278, "structure_is_from": "our own calculations"}, {"formula": "Cr", "share_of_atoms": 0.222}], "energy_above_that_mixture_meV_per_atom": 65}, "run_times": {"relaxation_and_ground_state": ["The learned potential PET-OMat, first guess at the structure, which DFT may not use (6 atoms): 10 s on 4 vCPUs (AMD EPYC).", "r²SCAN single point (6 atoms, 128 k-points, spin-polarised): 14 s on 4 vCPUs (AMD EPYC).", "r²SCAN relaxation, 2 runs (6 atoms, 486 k-points, 7 steps): 15 s and 22 s (spin-polarised) on 4 vCPUs (AMD EPYC).", "r²SCAN relaxation (12 atoms, 280 k-points, spin-polarised, 7 steps): 29 s on 16 vCPUs (AMD EPYC).", "r²SCAN single point, 22 runs: from 8 s (6 atoms, 588 k-points, light settings) to 36 s (12 atoms, 400 k-points, spin-polarised, light settings) on 4 vCPUs (AMD EPYC), summing to 7.0 min.", "r²SCAN single point, 13 runs (12 atoms, spin-polarised): from 10 s (294 k-points, light settings) to 28 s (576 k-points) on 16 vCPUs, summing to 3.2 min.", "r²SCAN single point with band energies (6 atoms, 1,152 k-points, bands at 247 k-points, spin-polarised): 8 s on 16 vCPUs (AMD EPYC).", "Together these used 94 vCPU-minutes."]}}